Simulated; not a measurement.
{"formula": "NiPd5Pt2", "space_group": "I4/mmm", "property": "relaxed structure and formation energy", "method": {"name": "r²SCAN", "program": "dft", "known_error": "On magnetic metals in our tests, it missed measured formation enthalpies by 0.08 eV per atom and volumes by 2% on average. Its competing phases and elements may have used any of our builds. Put on one zero, their energies agreed within 0.13 meV per atom in nine of ten, but about one magnetic run in fifty ended in another state."}, "notes": ["A learned potential took the relaxation's first steps, and DFT finished it. No distortion of lower symmetry was looked for, except any that an order of spins or orbitals brings, so the crystal may be unstable against one.", "The values with spin–orbit coupling rest on a further run, with no atom moved and the spins started along c. All the others leave it out.", "The hull is built from a list of measured and predicted phases of these elements, in the same method. Most of those were relaxed by a learned potential and then loosely by DFT, which in a few left the potential's cell as it was.", "In our tests the cohesive energies of 22 transition metals missed by 0.4 eV per atom on average, and a compound carries its elements' errors in proportion.", "The states at the Fermi level are averaged over about 0.1 eV.", "A label such as Pd1 counts that element's sites, in the structure's order.", "The formation energy is relative to ferromagnetic fcc Ni, fcc Pd (ferromagnetic in r²SCAN, unlike the real metal; the moments lower that metal by about 10 meV per Pd atom) and fcc Pt.", "Our list of phases has no other structure of this formula, so none was compared.", "r²SCAN can give a metal moments that are too large, or that the real one lacks, and can choose the wrong order."], "caution": "Some of these results are doubtful; see the notes after them.", "structure": {"cell": {"a": 3.873, "c": 15.601}, "sites": [["Ni", "2a", 0, 0, 0], ["Pd", "2b", 0, 0, 0.5], ["Pd", "8g", 0, 0.5, 0.1207], ["Pt", "4e", 0, 0, 0.2513]], "relaxed_in": "r²SCAN", "before_relaxation": {"source": "a calculated one from the Alexandria database", "space_group": "I4/mmm", "cell": {"a": 3.911, "c": 15.713}, "sites": [["Ni", "2a", 0, 0, 0], ["Pd", "2b", 0, 0, 0.5], ["Pd", "8g", 0, 0.5, 0.1211], ["Pt", "4e", 0, 0, 0.2503]]}}, "values": {"formation_energy_eV_per_atom": -0.016, "energy_above_hull_meV_per_atom": 44, "cohesive_energy_eV_per_atom": 4.58, "band_gap_eV": 0.0, "states_at_fermi_level_per_eV_per_atom": 1.06, "unenhanced_sommerfeld_coefficient_mJ_per_K2_per_mol_of_atoms": 2.5, "density_g_per_cm3": 13.92, "volume_Å3_per_atom": 14.63, "magnetic_order": "ferromagnetic", "kind_of_order_is_decided_in_this_method": true, "net_moment_μB_per_formula_unit": 3.41, "formation_energy_with_spin_orbit_eV_per_atom": -0.018, "band_gap_with_spin_orbit_eV": 0.0, "states_at_fermi_level_with_spin_orbit_per_eV_per_atom": 1.12, "dimensions_of_bonding": 3, "is_polar": false, "nearest_neighbours_Å": {"Ni–Pd": 2.7, "Pd–Pd": 2.7, "Pt–Pt": 2.74}, "neighbours": {"Ni": "12 Pd (8 at 2.70 and 4 at 2.74 Å) [cuboctahedron]", "Pd1": "8 Pd at 2.70 Å and 4 Ni at 2.74 Å [cuboctahedron]", "Pd2": "2 Ni at 2.70 Å, 6 Pd (2 at 2.70 and 4 at 2.74 Å) and 4 Pt (2 at 2.78 and 2 at 2.81 Å) [cuboctahedron]", "Pt": "4 Pt at 2.74 Å and 8 Pd (4 at 2.78 and 4 at 2.81 Å) [cuboctahedron]"}, "shortest_distances_of_other_pairs_Å": {"Ni–Ni": 3.87, "Ni–Pt": 3.92}, "lowest_mixture_of_other_formulas": [{"formula": "NiPd2Pt2", "space_group": "I4/mmm", "share_of_atoms": 0.625, "formation_energy_eV_per_atom": -0.096, "structure_is_by_analogy": true}, {"formula": "Pd", "share_of_atoms": 0.375}], "energy_above_that_mixture_meV_per_atom": 44}, "notes_on_the_results": {"notes": ["A distortion to a lower symmetry strains the crystal by up to 0.2% and shifts atoms by up to 0.01 Å, which is averaged out in the structure that is given."]}, "run_times": {"relaxation_and_ground_state": ["The learned potential PET-OMat, first guess at the structure, which DFT may not use (8 atoms): 7 s on 4 vCPUs (Intel Xeon).", "r²SCAN single point, 4 runs (spin-polarised): from 20 s (8 atoms, 72 k-points) to 81 s (16 atoms, 196 k-points, light settings) on 4 vCPUs (AMD EPYC), summing to 4.0 min.", "r²SCAN relaxation, 4 runs (spin-polarised): from 12 s (8 atoms, 400 k-points, 5 steps) to 5.7 min (32 atoms, 200 k-points, 5 steps) on 16 vCPUs (AMD EPYC), summing to 10 min.", "r²SCAN single point, 7 runs (8 atoms, light settings): from 10 s (400 k-points) to 21 s (576 k-points, spin-polarised) on 4 vCPUs (AMD EPYC), summing to 1.9 min.", "r²SCAN single point, 10 runs (spin-polarised): from 21 s (16 atoms, 200 k-points, light settings) to 3.6 min (32 atoms, 200 k-points) on 16 vCPUs (AMD EPYC), summing to 14 min.", "r²SCAN relaxation (8 atoms, 800 k-points, spin-polarised, 5 steps): 92 s on 16 vCPUs (AMD EPYC).", "r²SCAN single point with band energies, 2 runs (8 atoms, 800 k-points, bands at 507 k-points, spin-polarised): 90 s to 1.8 min each on 16 vCPUs (AMD EPYC).", "r²SCAN single point with density of states (8 atoms, 192 k-points, 1,536-point k-mesh for the density of states, spin-polarised): 50 s on 16 vCPUs (AMD EPYC).", "r²SCAN+SOC single point with density of states (8 atoms, 192 k-points, 1,536-point k-mesh for the density of states): 2.1 min on 16 vCPUs (AMD EPYC).", "Together these used 9.0 vCPU-hours."]}}